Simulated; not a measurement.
{"formula": "ScInO3", "space_group": "Pnma", "property": "surface energy and band edges", "of": {"face": "(1 1 0)", "termination": "Sc, with O at 0.34 Å and O at 0.68 Å beneath it as cut"}, "method": {"name": "r²SCAN on a slab", "program": "dft"}, "notes": ["The cut isn't flat, but goes round some atoms.", "The cut breaks 11.5 In–O (2.10 to 2.29 Å) and 11.5 Sc–O (2.17 to 2.53 Å) bonds per nm², for the two new faces together.", "The slab is bare and stoichiometric. A learned potential (PET-OMat) chose its cut and starting positions, from which r²SCAN relaxed it, with its middle held.", "The remaining notes are on the crystal's structure and ground state.", "The gap in r²SCAN is typically 20 to 30% too narrow, by our tests."], "caution": "Some of these results are doubtful; see the notes after them.", "structure": {"cell": {"a": 5.539, "b": 8.197, "c": 5.263}, "sites": [["Sc", "4c", 0.0527, 0.25, 0.4791], ["In", "4a", 0, 0, 0], ["O", "4c", 0.4036, 0.25, 0.6642], ["O", "8d", 0.1839, 0.5872, 0.6797]], "relaxed_in": "r²SCAN", "starting_structure": "a guess, made by putting other elements into a known structure and scaling its cell", "slab": {"atoms": 100, "thickness_A": 22.9, "surface_cell": {"a": 5.26, "b": 9.89, "gamma": 90.0}}}, "values": {"surface_energy_J_per_m2": null, "ionisation_energy_eV": null, "electron_affinity_eV": null}, "ground_state": {"method": "r²SCAN", "program": "dft", "energy_above_hull_meV_per_atom": 141, "magnetic_order": "none"}, "notes_on_the_results": {"notes": ["More than 3.5 Å below the face, neighbouring atoms move 0.6 Å against each other as the slab relaxes, so it may no longer be a piece of this crystal. So its figures are unreliable, and none is given as a value.", "The remaining notes are on the crystal's structure and ground state.", "Another structure of this formula, one from OQMD in space group R-3, lies 103 meV per atom below the crystal."], "on_the_method": {"known_error": "None applies, since it gives no value."}}, "run_times": {"this_property": ["The learned potential PET-OMat, first guess at the structure, which DFT may not use (20 atoms): 15 s on 4 vCPUs (AMD EPYC).", "The learned potential PET-OMat, screening and relaxations of candidate slabs, 4 runs (at most 128 atoms): from 2.7 min (1 face) to 19 min (12 faces) on 16 vCPUs (AMD EPYC), summing to 32 min.", "r²SCAN relaxation in a fixed cell, 6 runs (cell with vacuum): from 24 s (40 atoms, 8 k-points, 5 steps) to 2.2 min (120 atoms, 6 k-points, 11 steps) on 16 vCPUs (AMD EPYC), summing to 6.0 min.", "r²SCAN single point, 12 runs: from 20 s (20 atoms, 880 k-points) to 6.9 min (120 atoms, 64 k-points, cell with vacuum) on 16 vCPUs (AMD EPYC), summing to 16 min.", "r²SCAN single point, 7 runs: from 9 s (20 atoms, 48 k-points) to 31 s (40 atoms, 12 k-points, cell with vacuum) on 4 vCPUs (AMD EPYC), summing to 1.8 min.", "r²SCAN single point with band energies, 3 runs (cell with vacuum): from 55 s (60 atoms, 12 k-points, bands at 22 k-points) to 2.0 min (100 atoms, 12 k-points, bands at 18 k-points) on 16 vCPUs (AMD EPYC), summing to 4.8 min.", "r²SCAN single point with band energies, 2 runs (20 atoms, bands at 1 k-point): 5 s (24 k-points) and 6 s (32 k-points) on 4 vCPUs (AMD EPYC).", "HSE06 single point with band energies (20 atoms, 24 k-points, bands at 2 k-points): 12 s on 16 vCPUs (AMD EPYC).", "HSE06 single point, 2 runs (cell with vacuum): 60 s (40 atoms, 6 k-points) and 2.2 min (80 atoms, 4 k-points) on 16 vCPUs (AMD EPYC).", "Together these used 17 vCPU-hours.", "These runs were for 5 cuts of its faces together."]}}